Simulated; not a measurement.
{"formula": "Zr5Co2Ni", "space_group": "I4/mcm", "property": "relaxed structure and formation energy", "method": {"name": "r²SCAN", "program": "dft", "known_error": "On magnetic metals in our tests, it missed measured formation enthalpies by 0.08 eV per atom and volumes by 2% on average. Its competing phases and elements may have used any of our builds. Put on one zero, their energies agreed within 0.13 meV per atom in nine of ten, but about one magnetic run in fifty ended in another state."}, "notes": ["A learned potential took the relaxation's first steps, and DFT finished it. No distortion of lower symmetry was looked for, except any that an order of spins or orbitals brings, so the crystal may be unstable against one.", "The hull is built from a list of measured and predicted phases of these elements, in the same method. Most of those were relaxed by a learned potential and then loosely by DFT, which in a few left the potential's cell as it was.", "In our tests the cohesive energies of 22 transition metals missed by 0.4 eV per atom on average, and a compound carries its elements' errors in proportion.", "The states at the Fermi level are averaged over about 0.1 eV.", "A label such as Zr1 counts that element's sites, in the structure's order.", "The formation energy is relative to ω-Zr (lower in r²SCAN than its usual form), ferromagnetic fcc Co (lower in r²SCAN than its usual form) and ferromagnetic fcc Ni.", "Our list of phases has no other structure of this formula, so none was compared.", "r²SCAN puts the magnetic metals Cr, Fe and Co too low in energy beside many of their compounds, so one that has been made can seem unstable, most of all where that element is among its competing phases. In our tests, the formation energies of CoSb, Co₂P, Zr₂Co, HfCo₂, FeGe, FeSi and Cr₃Si lay about 0.1 to 0.2 eV per atom above measured ones, but those of Pt's alloys with Cr or Fe (CrPt₃, FePt, FePt₃ and Fe₃Pt) lay about as far below."], "caution": "Some of these results are doubtful; see the notes after them.", "values": {"formation_energy_eV_per_atom": -0.157, "energy_above_hull_meV_per_atom": 116, "cohesive_energy_eV_per_atom": 5.48, "band_gap_eV": 0.0, "states_at_fermi_level_per_eV_per_atom": 1.1, "unenhanced_sommerfeld_coefficient_mJ_per_K2_per_mol_of_atoms": 2.58, "density_g_per_cm3": 7.3, "volume_Å3_per_atom": 17.98, "magnetic_order": "antiferromagnetic", "kind_of_order_is_decided_in_this_method": false, "net_moment_μB_per_formula_unit": 0.0, "dimensions_of_bonding": 3, "is_polar": false, "nearest_neighbours_Å": {"Co–Co": 2.41, "Zr–Co": 2.56, "Zr–Ni": 2.79}, "neighbours": {"Zr1": "4 Co at 2.56 Å, 8 Zr at 3.15 Å and 2 Ni at 3.37 Å", "Zr2": "3 Co (1 at 2.73 and 2 at 2.81 Å), 2 Ni at 2.79 Å and 10 Zr at 3.11 to 3.51 Å", "Co": "1 Co at 2.41 Å and 8 Zr (2 at 2.56, 2 at 2.73 and 4 at 2.81 Å)", "Ni": "10 Zr (8 at 2.79 and 2 at 3.37 Å)"}, "lowest_mixture_of_other_formulas": [{"formula": "ZrCo", "space_group": "Pm-3m", "share_of_atoms": 0.5, "formation_energy_eV_per_atom": -0.318, "structure_is_from": "the Materials Project"}, {"formula": "Zr2Ni", "space_group": "I4/mcm", "share_of_atoms": 0.375, "formation_energy_eV_per_atom": -0.305, "structure_is_from": "the Materials Project"}, {"formula": "Zr", "share_of_atoms": 0.125}], "energy_above_that_mixture_meV_per_atom": 116}, "structure": {"cell": {"a": 6.534, "c": 13.478}, "sites": [["Zr", "4c", 0, 0, 0], ["Zr", "16l", 0.1683, 0.6683, 0.1487], ["Co", "8h", 0.3693, 0.8693, 0], ["Ni", "4a", 0, 0, 0.25]], "relaxed_in": "r²SCAN", "before_relaxation": {"source": "a calculated one from the Alexandria database", "space_group": "I4/mcm", "cell": {"a": 6.554, "c": 13.616}, "sites": [["Zr", "4c", 0, 0, 0], ["Zr", "16l", 0.168, 0.668, 0.1496], ["Co", "8h", 0.3694, 0.8694, 0], ["Ni", "4a", 0, 0, 0.25]]}}, "notes_on_the_results": {"notes": ["The magnetic order is undecided, since the lowest states are too close to rank with confidence. DFT often gives a metal weak moments that the real one lacks, so this one's may not be real."]}, "run_times": {"relaxation_and_ground_state": ["The learned potential PET-OMat, first guess at the structure, which DFT may not use (16 atoms): 7 s on 4 vCPUs (AMD EPYC).", "r²SCAN single point, 4 runs (16 atoms): from 12 s (147 k-points, light settings) to 43 s (147 k-points, spin-polarised, light settings) on 4 vCPUs (Intel Xeon), summing to 1.8 min.", "r²SCAN single point, 12 runs: from 11 s (16 atoms, 392 k-points) to 6.5 min (32 atoms, 196 k-points, spin-polarised) on 16 vCPUs, summing to 20 min.", "r²SCAN relaxation, 2 runs (16 atoms, 147 k-points, spin-polarised, 7 steps): 26 to 86 s each on 16 vCPUs.", "r²SCAN single point with band energies (32 atoms, 196 k-points, bands at 102 k-points, spin-polarised): 4.6 min on 16 vCPUs (Intel Xeon).", "Together these used 7.1 vCPU-hours."]}}